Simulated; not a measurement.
{"formula": "Al4SnO7", "space_group": "Pmn2_1", "property": "infrared spectrum", "method": {"name": "r²SCAN, from the harmonic vibrations at Γ and the Born charges", "program": "dft", "known_error": "In our tests of r²SCAN on 200 measured infrared and Raman lines of 41 crystals, half of the frequencies were within 1.6% and nine in ten within 7%, soft ones worst, but no intensity was compared with a measurement."}, "notes": ["By symmetry, the optical modes are 17A2, seen in Raman spectra alone; and 18A1 + 16B1 + 18B2, seen in both Raman and infrared spectra.", "Only a few kinds of bond are examined in naming a mode's motion, so it may also stretch others.", "The lines are at their harmonic, transverse frequencies. Stability away from Γ wasn't calculated. Intensities are areas, averaged over directions and for a mole of the formula as it's written. A relative one has the largest as 100, and is null where symmetry forbids the line. Brackets give the direction of the field that is absorbed. Only the main shares of the kinetic energy are given.", "The values leave out spin–orbit coupling.", "The remaining notes are on the crystal's structure and ground state.", "The gap in r²SCAN is typically 20 to 30% too narrow, by our tests."], "structure": {"cell": {"a": 12.64, "b": 5.177, "c": 4.966}, "sites": [["Al", "4b", 0.1207, 0.1699, 0], ["Al", "4b", 0.2443, 0.6732, 0.0139], ["Sn", "2a", 0, 0.6663, 0.3401], ["O", "2a", 0, 0.3104, 0.1005], ["O", "4b", 0.1237, 0.8375, 0.0835], ["O", "4b", 0.1479, 0.1957, 0.6646], ["O", "4b", 0.2199, 0.3643, 0.1676]], "relaxed_in": "r²SCAN", "starting_structure": "a calculated one from the Alexandria database"}, "values": {"infrared_active_lines": 52, "strongest_line_cm-1": 714, "its_intensity_km_per_mol": 1458, "total_intensity_km_per_mol": 8245, "highest_polar_longitudinal_frequency_cm-1": 1013, "lines": [{"frequency_cm-1": 55, "symmetry": "A2", "relative_intensity": null, "raman_active": true, "kinetic_energy": "Sn 34%, O 33%, Al 33%"}, {"frequency_cm-1": 87, "symmetry": "A1 (∥ c)", "relative_intensity": 0, "raman_active": true, "kinetic_energy": "Sn 85%"}, {"frequency_cm-1": 95, "symmetry": "B2 (∥ b)", "relative_intensity": 0, "raman_active": true, "kinetic_energy": "Sn 77%"}, {"frequency_cm-1": 98, "symmetry": "B1 (∥ a)", "relative_intensity": 0, "raman_active": true, "kinetic_energy": "O 52%, Al 45%"}, {"frequency_cm-1": 129, "symmetry": "B1 (∥ a)", "relative_intensity": 6, "raman_active": true, "kinetic_energy": "Sn 52%, O 29%, Al 20%"}, {"frequency_cm-1": 131, "symmetry": "B2 (∥ b)", "relative_intensity": 7, "raman_active": true, "kinetic_energy": "Sn 62%, O 21%, Al 17%"}, {"frequency_cm-1": 134, "symmetry": "A2", "relative_intensity": null, "raman_active": true, "kinetic_energy": "O 49%, Al 26%, Sn 24%"}, {"frequency_cm-1": 142, "symmetry": "A1 (∥ c)", "relative_intensity": 1, "raman_active": true, "kinetic_energy": "O 83%"}, {"frequency_cm-1": 151, "symmetry": "A1 (∥ c)", "relative_intensity": 0, "raman_active": true, "kinetic_energy": "Sn 50%, O 28%, Al 22%"}, {"frequency_cm-1": 157, "symmetry": "B2 (∥ b)", "relative_intensity": 4, "raman_active": true, "kinetic_energy": "O 79%, Al 18%"}, {"frequency_cm-1": 160, "symmetry": "A2", "relative_intensity": null, "raman_active": true, "kinetic_energy": "O 57%, Sn 33%"}, {"frequency_cm-1": 170, "symmetry": "B2 (∥ b)", "relative_intensity": 2, "raman_active": true, "kinetic_energy": "O 71%, Al 29%"}, {"frequency_cm-1": 179, "symmetry": "A2", "relative_intensity": null, "raman_active": true, "kinetic_energy": "O 68%, Al 30%"}, {"frequency_cm-1": 186, "symmetry": "B1 (∥ a)", "relative_intensity": 0, "raman_active": true, "kinetic_energy": "O 83%"}, {"frequency_cm-1": 191, "symmetry": "A1 (∥ c)", "relative_intensity": 0, "raman_active": true, "kinetic_energy": "O 63%, Al 25%"}, {"frequency_cm-1": 216, "symmetry": "A2", "relative_intensity": null, "raman_active": true, "kinetic_energy": "O 57%, Al 40%"}, {"frequency_cm-1": 219, "symmetry": "B1 (∥ a)", "relative_intensity": 2, "raman_active": true, "kinetic_energy": "Al 49%, O 49%"}, {"frequency_cm-1": 224, "symmetry": "A1 (∥ c)", "relative_intensity": 0, "raman_active": true, "kinetic_energy": "O 72%, Al 27%"}, {"frequency_cm-1": 227, "symmetry": "B2 (∥ b)", "relative_intensity": 0, "raman_active": true, "kinetic_energy": "O 52%, Al 34%"}, {"frequency_cm-1": 280, "symmetry": "A2", "relative_intensity": null, "raman_active": true, "kinetic_energy": "Al 57%, O 42%"}, {"frequency_cm-1": 282, "symmetry": "A1 (∥ c)", "relative_intensity": 0, "raman_active": true, "kinetic_energy": "O 78%, Al 21%"}, {"frequency_cm-1": 291, "symmetry": "B1 (∥ a)", "relative_intensity": 0, "raman_active": true, "kinetic_energy": "O 87%"}, {"frequency_cm-1": 297, "symmetry": "B2 (∥ b)", "relative_intensity": 12, "raman_active": true, "kinetic_energy": "O 79%, Al 20%"}, {"frequency_cm-1": 310, "symmetry": "A1 (∥ c)", "relative_intensity": 6, "raman_active": true, "kinetic_energy": "O 64%, Al 34%"}, {"frequency_cm-1": 315, "symmetry": "B2 (∥ b)", "relative_intensity": 0, "raman_active": true, "kinetic_energy": "O 87%"}, {"frequency_cm-1": 326, "symmetry": "A2", "relative_intensity": null, "raman_active": true, "kinetic_energy": "O 70%, Al 30%"}, {"frequency_cm-1": 344, "symmetry": "A1 (∥ c)", "relative_intensity": 17, "raman_active": true, "kinetic_energy": "O 76%, Al 24%"}, {"frequency_cm-1": 348, "symmetry": "B1 (∥ a)", "relative_intensity": 7, "raman_active": true, "kinetic_energy": "Al 55%, O 44%"}, {"frequency_cm-1": 363, "symmetry": "A2", "relative_intensity": null, "raman_active": true, "kinetic_energy": "O 62%, Al 37%"}, {"frequency_cm-1": 367, "symmetry": "A2", "relative_intensity": null, "raman_active": true, "kinetic_energy": "Al 64%, O 36%"}, {"frequency_cm-1": 381, "symmetry": "A1 (∥ c)", "relative_intensity": 0, "raman_active": true, "kinetic_energy": "Al 56%, O 44%"}, {"frequency_cm-1": 383, "symmetry": "B2 (∥ b)", "relative_intensity": 14, "raman_active": true, "kinetic_energy": "O 76%, Al 23%"}, {"frequency_cm-1": 396, "symmetry": "B1 (∥ a)", "relative_intensity": 11, "raman_active": true, "kinetic_energy": "O 66%, Al 34%"}, {"frequency_cm-1": 425, "symmetry": "B2 (∥ b)", "relative_intensity": 6, "raman_active": true, "kinetic_energy": "O 57%, Al 41%"}, {"frequency_cm-1": 432, "symmetry": "A1 (∥ c)", "relative_intensity": 7, "raman_active": true, "kinetic_energy": "Al 50%, O 47%"}, {"frequency_cm-1": 433, "symmetry": "B1 (∥ a)", "relative_intensity": 0, "raman_active": true, "kinetic_energy": "O 56%, Al 41%"}, {"frequency_cm-1": 438, "symmetry": "B2 (∥ b)", "relative_intensity": 0, "raman_active": true, "kinetic_energy": "O 58%, Al 41%"}, {"frequency_cm-1": 478, "symmetry": "A1 (∥ c)", "relative_intensity": 0, "raman_active": true, "kinetic_energy": "O 54%, Al 44%"}, {"frequency_cm-1": 487, "symmetry": "A2", "relative_intensity": null, "raman_active": true, "kinetic_energy": "Al 52%, O 47%"}, {"frequency_cm-1": 528, "symmetry": "B1 (∥ a)", "relative_intensity": 0, "raman_active": true, "kinetic_energy": "Al 73%, O 27%"}, {"frequency_cm-1": 549, "symmetry": "B2 (∥ b)", "relative_intensity": 2, "raman_active": true, "kinetic_energy": "Al 74%, O 26%"}, {"frequency_cm-1": 587, "symmetry": "B1 (∥ a)", "relative_intensity": 60, "raman_active": true, "kinetic_energy": "O 62%, Al 38%", "motion": "stretches Al–O"}, {"frequency_cm-1": 602, "symmetry": "B2 (∥ b)", "relative_intensity": 27, "raman_active": true, "kinetic_energy": "Al 53%, O 46%", "motion": "stretches Al–O"}, {"frequency_cm-1": 603, "symmetry": "A1 (∥ c)", "relative_intensity": 1, "raman_active": true, "kinetic_energy": "O 66%, Al 34%"}, {"frequency_cm-1": 631, "symmetry": "A2", "relative_intensity": null, "raman_active": true, "kinetic_energy": "O 56%, Al 44%", "motion": "stretches Al–O"}, {"frequency_cm-1": 640, "symmetry": "B1 (∥ a)", "relative_intensity": 10, "raman_active": true, "kinetic_energy": "Al 59%, O 41%", "motion": "stretches Al–O"}, {"frequency_cm-1": 644, "symmetry": "B2 (∥ b)", "relative_intensity": 2, "raman_active": true, "kinetic_energy": "O 74%, Al 26%", "motion": "stretches Al–O"}, {"frequency_cm-1": 646, "symmetry": "A1 (∥ c)", "relative_intensity": 0, "raman_active": true, "kinetic_energy": "Al 52%, O 48%", "motion": "stretches Al–O"}, {"frequency_cm-1": 670, "symmetry": "A2", "relative_intensity": null, "raman_active": true, "kinetic_energy": "Al 57%, O 43%", "motion": "stretches Al–O"}, {"frequency_cm-1": 676, "symmetry": "B2 (∥ b)", "relative_intensity": 1, "raman_active": true, "kinetic_energy": "Al 54%, O 46%", "motion": "stretches Al–O"}, {"frequency_cm-1": 691, "symmetry": "A1 (∥ c)", "relative_intensity": 56, "raman_active": true, "kinetic_energy": "O 53%, Al 47%", "motion": "stretches Al–O"}, {"frequency_cm-1": 699, "symmetry": "A2", "relative_intensity": null, "raman_active": true, "kinetic_energy": "O 73%, Al 27%", "motion": "stretches Al–O"}, {"frequency_cm-1": 701, "symmetry": "B1 (∥ a)", "relative_intensity": 13, "raman_active": true, "kinetic_energy": "O 71%, Al 29%", "motion": "stretches Al–O"}, {"frequency_cm-1": 702, "symmetry": "A1 (∥ c)", "relative_intensity": 23, "raman_active": true, "kinetic_energy": "O 64%, Al 36%", "motion": "stretches Al–O"}, {"frequency_cm-1": 714, "symmetry": "B2 (∥ b)", "relative_intensity": 100, "raman_active": true, "kinetic_energy": "O 68%, Al 32%", "motion": "stretches Al–O"}, {"frequency_cm-1": 720, "symmetry": "A2", "relative_intensity": null, "raman_active": true, "kinetic_energy": "O 79%, Al 21%", "motion": "stretches Al–O"}, {"frequency_cm-1": 730, "symmetry": "A1 (∥ c)", "relative_intensity": 22, "raman_active": true, "kinetic_energy": "O 67%, Al 33%", "motion": "stretches Al–O"}, {"frequency_cm-1": 740, "symmetry": "B1 (∥ a)", "relative_intensity": 32, "raman_active": true, "kinetic_energy": "O 78%, Al 22%", "motion": "stretches Al–O"}, {"frequency_cm-1": 759, "symmetry": "A2", "relative_intensity": null, "raman_active": true, "kinetic_energy": "O 79%, Al 21%", "motion": "stretches Al–O"}, {"frequency_cm-1": 761, "symmetry": "B2 (∥ b)", "relative_intensity": 7, "raman_active": true, "kinetic_energy": "O 77%, Al 23%", "motion": "stretches Al–O"}, {"frequency_cm-1": 772, "symmetry": "A1 (∥ c)", "relative_intensity": 4, "raman_active": true, "kinetic_energy": "O 77%, Al 23%", "motion": "stretches Al–O"}, {"frequency_cm-1": 773, "symmetry": "B1 (∥ a)", "relative_intensity": 18, "raman_active": true, "kinetic_energy": "O 73%, Al 27%", "motion": "stretches Al–O"}, {"frequency_cm-1": 816, "symmetry": "B2 (∥ b)", "relative_intensity": 3, "raman_active": true, "kinetic_energy": "O 68%, Al 32%", "motion": "stretches Al–O"}, {"frequency_cm-1": 825, "symmetry": "B1 (∥ a)", "relative_intensity": 2, "raman_active": true, "kinetic_energy": "O 72%, Al 28%", "motion": "stretches Al–O"}, {"frequency_cm-1": 838, "symmetry": "A2", "relative_intensity": null, "raman_active": true, "kinetic_energy": "O 73%, Al 27%", "motion": "stretches Al–O"}, {"frequency_cm-1": 960, "symmetry": "A2", "relative_intensity": null, "raman_active": true, "kinetic_energy": "O 75%, Al 25%", "motion": "stretches Al–O"}, {"frequency_cm-1": 961, "symmetry": "B1 (∥ a)", "relative_intensity": 34, "raman_active": true, "kinetic_energy": "O 76%, Al 24%", "motion": "stretches Al–O"}, {"frequency_cm-1": 961, "symmetry": "A1 (∥ c)", "relative_intensity": 43, "raman_active": true, "kinetic_energy": "O 76%, Al 24%", "motion": "stretches Al–O"}, {"frequency_cm-1": 1004, "symmetry": "B2 (∥ b)", "relative_intensity": 4, "raman_active": true, "kinetic_energy": "O 69%, Al 31%", "motion": "stretches Al–O"}]}, "ground_state": {"method": "r²SCAN", "program": "dft", "energy_above_hull_meV_per_atom": 110, "magnetic_order": "none"}, "notes_on_the_results": {"notes": ["The Born charges, as means over directions and each element's atoms, are 2.67 for Al, 2.60 for Sn and −1.90 for O. A line's dipole needn't follow from the mean Born charges, since their principal values run from −2.82 to −1.09 for O."]}, "run_times": {"this_property": ["r²SCAN DFPT Γ-point phonons, permittivity and Born charges with their ground state (24 atoms, 32 k-points, further k-points of its own for the field's response): 62 s on 16 vCPUs (AMD EPYC)."]}}